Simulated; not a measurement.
{"formula": "Ca3Au2Al4", "space_group": "C2/m", "property": "relaxed structure and formation energy", "method": {"name": "r²SCAN", "program": "our DFT code", "known_error": "On alloys and other crystals with few anions or none in our tests, it missed measured formation enthalpies by 0.05 eV per atom and volumes by 1.5% on average. Its competing phases and elements may have used any of our builds. Put on one zero, their energies agreed within 0.13 meV per atom in nine of ten, but about one magnetic run in fifty ended in another state."}, "notes": ["A learned potential took the relaxation's first steps, and DFT finished it. No distortion of lower symmetry was looked for, except any that an order of spins or orbitals brings, so the crystal may be unstable against one.", "The values with spin–orbit coupling rest on a further run, with no atom moved. All the others leave it out. In our tests on six compounds, our DFT code and VASP differed by 0.01 eV per atom on average in the coupling's effect on the formation energy.", "The hull is built from a list of measured and predicted phases of these elements, in the same method. Most of those were relaxed by a learned potential and then loosely by DFT, which in a few left the potential's cell as it was.", "In our tests the cohesive energies of 22 transition metals missed by 0.4 eV per atom on average, and a compound carries its elements' errors in proportion.", "The states at the Fermi level are averaged over about 0.1 eV.", "A label such as Ca1 counts that element's sites, in the structure's order.", "The formation energy is relative to fcc Ca, fcc Au and fcc Al.", "Our list of phases has no other structure of this formula, so none was compared."], "structure": {"cell": {"a": 10.944, "b": 4.462, "c": 8.852, "beta": 106.83}, "sites": [["Ca", "2a", 0, 0, 0], ["Ca", "4i", 0.3785, 0, 0.3084], ["Au", "4i", 0.3344, 0, 0.6784], ["Al", "4i", 0.116, 0, 0.4315], ["Al", "4i", 0.2729, 0, 0.9323]], "relaxed_in": "r²SCAN", "before_relaxation": {"source": "a calculated one from the Alexandria database", "space_group": "C2/m", "cell": {"a": 10.973, "b": 4.449, "c": 8.96, "beta": 106.99}, "sites": [["Ca", "2a", 0, 0, 0], ["Ca", "4i", 0.3768, 0, 0.3071], ["Au", "4i", 0.3354, 0, 0.6806], ["Al", "4i", 0.1122, 0, 0.4325], ["Al", "4i", 0.2734, 0, 0.9341]]}}, "values": {"formation_energy_eV_per_atom": -0.546, "energy_above_hull_meV_per_atom": 76, "cohesive_energy_eV_per_atom": 3.6, "band_gap_eV": 0.0, "states_at_fermi_level_per_eV_per_atom": 0.49, "unenhanced_sommerfeld_coefficient_mJ_per_K2_per_mol_of_atoms": 1.14, "density_g_per_cm3": 4.99, "volume_Å3_per_atom": 22.99, "magnetic_order": "none", "formation_energy_with_spin_orbit_eV_per_atom": -0.565, "band_gap_with_spin_orbit_eV": 0.0, "states_at_fermi_level_with_spin_orbit_per_eV_per_atom": 0.49, "dimensions_of_bonding": 3, "is_polar": false, "nearest_neighbours_Å": {"Au–Al": 2.53, "Ca–Au": 3.11, "Ca–Al": 3.19}, "neighbours": {"Ca1": "8 Al (2 at 3.21, 4 at 3.26 and 2 at 3.66 Å) and 4 Au at 3.66 Å", "Ca2": "4 Au (1 at 3.11, 2 at 3.25 and 1 at 3.45 Å), 8 Al at 3.19 to 3.36 Å and 1 Ca at 3.65 Å", "Au": "4 Al (1 at 2.53, 2 at 2.55 and 1 at 2.73 Å) and 6 Ca at 3.11 to 3.66 Å", "Al1": "3 Au (2 at 2.55 and 1 at 2.73 Å), 1 Al at 3.11 Å and 6 Ca at 3.19 to 3.66 Å [2 more Al at 3.60 Å]", "Al2": "1 Au at 2.53 Å, 2 Al at 2.65 Å and 6 Ca at 3.19 to 3.26 Å"}, "shortest_distances_of_other_pairs_Å": {"Au–Au": 3.87}, "lowest_mixture_of_other_formulas": [{"formula": "CaAuAl", "space_group": "Pnma", "share_of_atoms": 0.667, "formation_energy_eV_per_atom": -0.752, "structure_is_from": "the Materials Project"}, {"formula": "CaAl2", "space_group": "Fd-3m", "share_of_atoms": 0.333, "formation_energy_eV_per_atom": -0.363, "structure_is_from": "the Materials Project"}], "energy_above_that_mixture_meV_per_atom": 76}, "notes_on_the_results": {"notes": ["No lower state came from starting with parallel or opposed spins."]}, "run_times": {"relaxation_and_ground_state": ["The learned potential PET-MAD, first guess at the structure, which DFT may not use (9 atoms): 15 s on 4 vCPUs (AMD EPYC).", "Our DFT code, r²SCAN single point, 3 runs (9 atoms): from 10 s (192 k-points, light settings) to 12 s (180 k-points, light settings) on 4 vCPUs (AMD EPYC), summing to 34 s.", "Our DFT code, r²SCAN single point, 8 runs: from 5 s (9 atoms, 180 k-points, spin-polarised, light settings) to 20 s (18 atoms, 90 k-points, spin-polarised, light settings) on 16 vCPUs, summing to 88 s.", "Our DFT code, r²SCAN relaxation, 2 runs (9 atoms, 5 steps): 9 s (192 k-points) and 17 s (480 k-points) on 16 vCPUs.", "Our DFT code, r²SCAN single point with band energies (9 atoms, 240 k-points, bands at 264 k-points): 55 s on 16 vCPUs (Intel Xeon).", "Our DFT code, r²SCAN single point with density of states (9 atoms, 98 k-points, 784-point k-mesh for the density of states): 10 s on 16 vCPUs (AMD EPYC).", "Our DFT code, r²SCAN+SOC single point with density of states (9 atoms, 98 k-points, 784-point k-mesh for the density of states): 28 s on 16 vCPUs (AMD EPYC).", "Together these used 58 vCPU-minutes."]}}